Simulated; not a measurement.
{"material": "amorphous Ge₇₀Zr₃₀ oxide", "nominal_atomic_percent": {"Ge": 23.33, "O": 66.67, "Zr": 10.0}, "how_its_cells_were_made": "The learned potential PET-MAD-S 1.6 cooled 6 melts of about 100 atoms (starting temperature 3500 to 3700 K) at 78 to 81 K/ps, with its pressure corrected to DFT's, to 45% of their starting temperature, and then to 300 K in a few ps. VASP, in r²SCAN+rVV10 without spin, then relaxed each glass's atoms and volume at 0 K. Springs kept the hot anions from pairing. So fast a quench leaves more disorder than a real glass has, and the composition may really crystallise or unmix.", "cell": "Number 2 of 6. One cell's values scatter about the glass's.", "atoms_in_the_cell": {"Ge": 23, "O": 66, "Zr": 10}, "structure": {"method": "A learned potential's quench, last relaxed in r²SCAN+rVV10 by our DFT code.", "cubic_cell_side_angstrom": 11.231, "positions_angstrom": {"Ge": [[8.32, 9.6, 4.48], [0.6, 11.05, 3.9], [2.85, 4.44, 0.15], [10.21, 3.93, 1.23], [9.82, 2.29, 3.68], [7.3, 7.23, 6.05], [2.91, 10.28, 11.15], [5.43, 3.32, 3.43], [7.43, 5.41, 9.56], [2.55, 9.23, 8.16], [7.3, 9.84, 1.42], [0.31, 10.92, 7.11], [5.84, 4.49, 7.12], [3.73, 0.75, 3.82], [7.95, 10.34, 7.44], [3.16, 1.35, 7.87], [0.86, 6.29, 1.91], [8.31, 8.56, 10.06], [3.61, 5.0, 5.15], [4.35, 9.28, 2.36], [4.9, 8.93, 6.99], [5.86, 3.72, 0.19], [1.63, 6.32, 7.13]], "O": [[8.99, 6.41, 6.24], [10.29, 0.57, 3.6], [8.12, 8.51, 7.14], [7.4, 0.74, 7.97], [0.93, 10.34, 5.51], [2.87, 2.8, 0.85], [6.91, 11.17, 0.38], [4.29, 4.12, 6.51], [7.24, 8.19, 4.56], [6.07, 10.18, 6.78], [7.24, 4.74, 11.15], [4.89, 1.13, 7.89], [3.86, 2.45, 3.26], [4.82, 4.93, 3.87], [5.94, 2.35, 10.39], [4.45, 0.36, 5.3], [8.41, 8.79, 0.54], [9.94, 4.57, 10.9], [4.3, 11.06, 2.48], [1.99, 9.3, 9.95], [8.89, 2.94, 4.97], [8.12, 10.31, 2.89], [7.43, 7.13, 9.63], [1.52, 4.48, 10.28], [7.51, 9.91, 9.25], [9.94, 8.39, 9.45], [1.35, 7.01, 3.35], [4.28, 9.22, 8.61], [2.31, 7.33, 8.44], [6.93, 3.11, 6.99], [11.13, 2.41, 9.49], [0.18, 2.98, 4.04], [9.83, 10.28, 7.44], [0.68, 9.19, 7.81], [4.29, 11.08, 10.49], [5.9, 5.1, 8.73], [5.64, 7.39, 6.72], [10.72, 5.26, 2.28], [7.97, 10.98, 5.58], [0.01, 1.34, 6.66], [10.49, 3.87, 7.06], [2.09, 11.11, 7.96], [5.94, 8.82, 1.85], [6.22, 2.3, 4.54], [3.82, 8.56, 3.82], [1.62, 4.59, 7.32], [1.2, 9.65, 3.11], [2.59, 2.09, 6.42], [9.86, 8.95, 5.01], [0.66, 7.29, 5.98], [4.5, 4.85, 11.17], [11.23, 6.4, 8.36], [6.13, 3.32, 1.87], [1.64, 0.19, 0.28], [2.21, 5.08, 1.73], [3.26, 8.98, 1.03], [9.12, 2.93, 2.19], [6.83, 5.41, 5.94], [3.18, 9.06, 6.39], [2.2, 4.14, 4.55], [2.79, 2.17, 9.33], [0.69, 7.11, 0.4], [0.39, 2.82, 1.27], [1.92, 1.05, 3.63], [8.71, 4.73, 8.57], [2.99, 6.49, 5.78]], "Zr": [[8.65, 4.27, 6.44], [1.39, 1.99, 10.71], [1.96, 8.4, 4.6], [10.18, 8.12, 6.87], [10.87, 4.32, 9.09], [6.2, 1.1, 6.22], [0.92, 3.06, 6.08], [1.87, 3.12, 2.76], [6.08, 0.45, 9.84], [0.58, 7.77, 9.79]]}}, "density": {"method": "The volume that VASP's r²SCAN+rVV10 gave after the learned potential's quench.", "known_error": "It was 4% from the measured density (root mean square) in 45 oxide glasses and dense films.", "g_per_cm3": 4.27}, "thermal_conductivity": {"method": "Calculated by the harmonic theory of Allen and Feldman, in r²SCAN+rVV10 without spin, by our plane-wave PAW DFT code. That relaxed the cell's atoms again at its volume, to 0.003 eV/Å, and found its force constants by perturbation theory, at 500 eV and Γ. They were interpolated to 4×4×4 wavevectors, with the long-ranged forces of the Born charges. A mode's diffusivity sums its couplings to the others by the heat flux, and we gave that sum's delta function a Gaussian's standard deviation of 1.2 meV, which is four spacings of the lower half of the modes. The modes have Bose–Einstein statistics, and the structure is frozen at every temperature. Anharmonicity, the long free paths of sound waves, any electrons' heat and a film's interfaces are left out.", "known_error": "It usually reads low, and it failed its check on films. For about 55 bulk oxide glasses at room temperature, it gave a median 0.8 of the measured value, and 0.65 to 1.1 for eight in ten. About a quarter of those were measured as diffusivities, which we multiplied by our own heat capacities. For 19 oxide and nitride films the median was 0.8 too, but that range was 0.5 to 1.6, and it predicted the changes between one laboratory's films no better than assuming none. In–Zn and In–Ga–Zn oxides read 0.45 to 0.75, and no oxide of Hf or Zr could be checked. Other temperatures are nearly unchecked, and the cold values can be much lower still, as Si₃N₄'s was at 100 K.", "at_300_k_w_per_m_k": 0.674, "along_x_y_and_z_at_300_k_w_per_m_k": [0.647, 0.659, 0.717], "by_temperature_w_per_m_k": {"100 K": 0.372, "150 K": 0.496, "200 K": 0.577, "250 K": 0.633, "300 K": 0.674, "400 K": 0.727, "500 K": 0.759, "600 K": 0.778}}, "dielectric_response": {"method": "Perturbation theory in r²SCAN+rVV10 by our DFT code, on a shifted 2×2×2 mesh, with the ions' part from the harmonic modes at Γ. One soft mode can dominate that part in a cell.", "known_error": "These weren't themselves checked against measurements. In 356 oxide cells both constants were a median 2% above those of a method in VASP, whose static constant erred by about 25% against measured oxides. That one was 1.6 to 1.8 times too high for five of nine films with much La or Zr, and only 0.4 to 0.6 of the four highest measured constants, those of Nb₂O₅, SrTa₂O₆, LaLuO₃ and a bismuth borate.", "electronic_dielectric_constant": 3.25, "static_dielectric_constant": 9.28, "mean_born_charges_e": {"Ge": 3.49, "O": -1.95, "Zr": 4.81}}, "run_times": ["r²SCAN+rVV10 relaxation, perturbation theory with a field and Allen–Feldman sums in our DFT code (99 atoms): 567 s on 16 vCPUs (AMD EPYC)."]}